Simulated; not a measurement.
{"formula": "Nb3WTe6Se2", "space_group": "Imm2", "property": "orbital make-up of the electronic states", "method": {"name": "r²SCAN+rVV10, with Löwdin's projections of the states", "program": "our DFT code", "known_error": "In our tests on 61 crystals, our DFT code and VASP agreed within 0.05 eV on a centre and 1 point on a share nine times in ten, but another choice of orbitals often changes a share by 10 to 60% of itself, and typically moves a centre by 0.1 eV, or by 0.3 for an early metal's d and 0.7 for a metal's p."}, "notes": ["Our DFT code projects the states on free atoms' orbitals, made orthogonal by Löwdin's method, and our own script averages over energy, so counts and shares are approximate.", "A shell's centre is the mean energy of the middle 80% of its filled states, over all its element's atoms, and its marks are the means around their 10% and 90% points. Its count includes its share of the bonds, so a formally empty shell has one too.", "Energies are from the Fermi level, and states are counted down to −17 eV. A shell may have gaps between its marks, so its centre is a mean and needn't be a level. Weight in a distant band can pull a mark far out, and the centre too.", "Densities of states are of both spins, and are converged to about 5%, except beside narrow peaks and in dips. Those at the Fermi level are averaged over about 0.1 eV, so beside a steep edge they take in its tail.", "The rest of the states lies in shells that aren't named, such as most elements' outer s, or in no orbital, as between the atoms. Most metals' empty p shells aren't projected on, so their neighbours' counts and shares take in part of that weight.", "These states are calculated without spin–orbit coupling, which would split Se 4p, Te 5p and W 5d.", "The remaining notes are on the crystal's structure and ground state.", "r²SCAN+rVV10 can give a metal moments that are too large, or that the real one lacks, and can choose the wrong order."], "caution": "The crystal's structure or ground state is in some doubt; see the notes after the results.", "structure": {"cell": {"a": 3.604, "b": 27.034, "c": 6.245}, "sites": [["Nb", "2a", 0, 0, 0], ["Nb", "4d", 0, 0.2494, 0.0238], ["W", "2b", 0, 0.5, 0.0451], ["Te", "4d", 0, 0.182, 0.3591], ["Te", "4d", 0, 0.3191, 0.3554], ["Te", "4d", 0, 0.4356, 0.6988], ["Se", "4d", 0, 0.0606, 0.682]], "relaxed_in": "r²SCAN+rVV10", "starting_structure": "a calculated one, made by putting other elements into a structure from the Materials Project or the Crystallography Open Database and relaxing it with the learned potential PET-OMat"}, "values": {"filled_shells": {"Nb 4d": {"electrons_per_atom": 4.3, "centre_eV": -2.25, "lower_mark_eV": -6.8, "upper_mark_eV": -0.4}, "W 5d": {"electrons_per_atom": 4.9, "centre_eV": -2.61, "lower_mark_eV": -6.7, "upper_mark_eV": -0.4}, "Te 5s": {"electrons_per_atom": 1.8, "centre_eV": -11.12, "lower_mark_eV": -12.0, "upper_mark_eV": -7.1}, "Te 5p": {"electrons_per_atom": 4.1, "centre_eV": -2.76, "lower_mark_eV": -4.9, "upper_mark_eV": -0.8}, "Se 4p": {"electrons_per_atom": 4.3, "centre_eV": -3.48, "lower_mark_eV": -5.4, "upper_mark_eV": -1.3}}, "states_at_the_fermi_level_per_eV_per_atom": 0.37, "mean_states_per_eV_per_atom_in_ranges_from_the_fermi_level": {"−1.5 to 0 eV": 0.79, "−0.3 to 0 eV": 0.64, "0 to 0.3 eV": 0.41, "0 to 1.5 eV": 0.2}, "shares_at_the_fermi_level_percent": {"Nb 4d": 40, "Te 5p": 28, "W 5d": 20, "Se 4p": 7, "Te 5s": 2, "the rest": 4}, "states_at_the_fermi_level_per_eV_per_atom_of_its_element": {"Nb 4d": 0.58, "W 5d": 0.9, "Te 5s": 0.013, "Te 5p": 0.2, "Se 4p": 0.15}}, "ground_state": {"method": "r²SCAN+rVV10", "program": "our DFT code", "energy_above_hull_meV_per_atom": 51, "magnetic_order": "antiferromagnetic", "kind_of_order_is_decided_in_this_method": false}, "notes_on_the_results": {"notes": ["Within 1.5 eV of the Fermi level the density of states, per eV and atom and averaged over about 0.1 eV, is highest (0.91) at −1.40 eV. Within 1.5 eV of the Fermi level it is lowest (0.004) at +1.00 eV.", "The remaining notes are on the crystal's structure and ground state.", "The magnetic order is undecided, since the lowest states are too close to rank with confidence.", "In its magnetic order, a distortion shifts atoms by up to 0.01 Å, which is averaged out in the structure that is given."]}, "run_times": {"this_property": ["Our DFT code, r²SCAN+rVV10 single point with density of states (24 atoms, 300 k-points, 1,944-point k-mesh for the density of states, spin-polarised): 29 min on 16 vCPUs (AMD EPYC)."]}}